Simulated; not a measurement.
{"formula": "KAgHfTe2Se", "space_group": "P2_1/m", "property": "point defect", "of": {"defect": "Hf vacancy"}, "method": {"name": "r²SCAN+rVV10 supercell at one k-point, searched from several starting structures in PBEsol, corrected for its size, and set against HSE06's band edges", "program": "VASP 6.6.1, with our DFT code for the band edges and the permittivity, and pydefect 0.10.1 for the correction"}, "notes": ["At a charge of −2 or above, the vacancy's holes can bond the anions around it in many ways. So further starting structures brought those anions together, or moved one towards the empty site. The most promising new structures, if any, were also relaxed in r²SCAN+rVV10, and count where it finds them clearly lower. A still lower one isn't ruled out.", "The remaining notes are on the crystal's structure and ground state.", "r²SCAN+rVV10 puts Cu's and Ag's filled d levels too high, so such a compound's gap is typically 0.6 to 1.1 eV too narrow, and can close."], "caution": "Some of these results are doubtful; see the notes after them.", "values": {"host_band_gap_eV": 0.62, "stable_charges": [0, -3], "further_charges_may_be_stable": true, "transition_levels": [{"charges": "0/-3", "above_valence_band_eV": null, "below_conduction_band_eV": null}], "formation_energy_with_fermi_level_at_valence_band_top_eV": {"0": 1.75, "-2": 2.26, "-3": 2.48, "-4": 3.19}, "formation_energy_with_fermi_level_in_mid_gap_eV": 1.55, "growth_for_these_energies": {"favours_the_defect": "most", "chemical_potentials_from_elements_at_0_K_eV": {"Hf": -3.28}, "in_equilibrium_with": ["solid HfSe₂ from the Materials Project", "solid K₂Te₅ (structure by analogy)", "solid K₂Te₃ from the Materials Project", "solid K₄Ag₁₈Te₁₁ from the Materials Project"]}, "opposite_growth": {"chemical_potentials_from_elements_at_0_K_eV": {"Hf": -1.45}, "in_equilibrium_with": ["elemental Ag", "solid KAgHfTe₃ from OQMD", "solid KHf₂Se₄ from our own calculations", "solid K₂HfTe₃ from OQMD"], "adds_to_formation_energy_eV": 1.83}, "unpaired_electrons": {"0": 0, "-3": 1}, "capture_of_a_carrier": {"charge_before": -2, "captures": "electron", "zero_phonon_line_eV": 0.4, "relaxation_energy_eV": 0.15, "mean_phonon_energy_meV": null, "huang_rhys_factor": null, "classical_barrier_to_nonradiative_capture_eV": null, "emission_peak_if_radiative_eV": 0.25, "emission_width_at_300_K_eV": 0.21}}, "structure": {"cell": {"a": 8.557, "b": 4.096, "c": 10.297, "beta": 109.94}, "sites": [["K", "2e", 0.2404, 0.25, 0.2254], ["Ag", "2e", 0.4261, 0.25, 0.8989], ["Hf", "2e", 0.8219, 0.25, 0.3454], ["Te", "2e", 0.4067, 0.25, 0.6268], ["Te", "2e", 0.7803, 0.25, 0.0597], ["Se", "2e", 0.9594, 0.25, 0.627]], "relaxed_in": "r²SCAN+rVV10", "starting_structure": "a calculated one from the Open Quantum Materials Database"}, "ground_state": {"method": "r²SCAN+rVV10", "program": "our DFT code", "energy_above_hull_meV_per_atom": 0, "magnetic_order": "none"}, "notes_on_the_results": {"notes": ["Charges from +2 to −4 were calculated, in a supercell of 48 atoms whose images lie 10.9 Å apart. There, at one mean-value k-point, away from Γ, VASP relaxed 49 defect structures with PBEsol, and then, with r²SCAN+rVV10, the best at each charge that the defect held. A relaxation stops, often at its first step in the second functional, once it is predicted to gain under 4 meV more in the first or 8 meV in the second, and that gain is counted. One that runs out of steps may have up to 50 meV left. The size correction (after Kumagai and Oba) uses a static permittivity of 9 to 25 by axis, from our DFT code's perturbation theory with r²SCAN. That functional gives this crystal a direct gap of only 0.35 eV, so the permittivity is a rough one, from a coarse k-mesh that avoids the points of high symmetry.", "Aligned by the mean electrostatic potential, HSE06's valence-band top lies 0.20 eV below r²SCAN+rVV10's, and its conduction-band bottom 0.16 eV above r²SCAN+rVV10's, whose gap is 0.27 eV with the supercell's settings. These values leave out spin–orbit coupling, which narrows the ground state's gap by 0.04 eV. Unless it is said below, a deep level stays put while those edges move, so its depth changes by that edge's shift.", "It isn't clear whether one of its orbitals shifts with a band edge from r²SCAN to HSE06, which leaves its acceptor level unsettled.", "At a charge of −3, with one unpaired electron and 31% of the atoms' spin on one Te, its 3 nearest Se (at first 2.73 Å away) move by up to 0.2 Å outwards and 0.1 Å inwards, and its 3 nearest Te (at first 2.84 to 2.91 Å away) move about 0.1 Å outwards. At a charge of 0, one Te atom nearby moves 2.5 Å, into the empty site, and then has 2 Te at 2.85 Å, 2 Ag at 2.91 Å and 3 Se at 3.22 to 3.40 Å.", "At a charge of −2 the defect can capture an electron from the conduction-band bottom, which frees 0.40 eV. The atoms then move, by 2.5 amu^½ Å in mass-weighted distance, and give 0.15 eV to phonons, so the emission peaks at 0.25 eV. Of that relaxation, 0.09 eV is the correction for the cell's size, mostly for the ions' polarisation beyond it. The motion and its forces are only those within the cell. They relax too little within the cell for the phonons' energy to be told from noise, but by a classical estimate the band is 0.21 eV wide at half its height at 300 K. As it came, that energy is 14 meV, for a Huang–Rhys factor of 10.9, which is only for information. The two states' parabolas cross 0.10 eV up, which is the classical barrier to capture without light. Any error in HSE06's gap passes into these energies. This capture is at the level (−2/−3), 0.22 eV above the valence-band top and 0.40 eV below the conduction-band bottom. That isn't among the levels above, since the state at a charge of −2 misses being stable by 0.02 eV where it comes nearest. In that state, its 3 nearest Se (at first 2.73 Å away) move by up to 0.2 Å outwards, and its 3 nearest Te (at first 2.84 to 2.91 Å away) move about 0.1 Å outwards. With so little relaxation the barrier can't be told from noise either. In our tests in GaN, this method's emission peaks were 0.15 to 0.9 eV too low.", "The closed shell at a charge of −4 didn't come out stable, but may be, since in r²SCAN the size correction and the valence-band top's move to HSE06's come to over two thirds of its level's height.", "These numbers aren't settled, and are only for information. Counted from the valence-band top, the runs put the level (0/−3) at 0.24 eV.", "With the Fermi level at the valence-band top, the formation energy is 4.09 eV at a charge of +2 and 3.26 eV at +1. By these runs those charges are never stable, and in a larger cell the defect may not keep them.", "The size correction reaches 2.5 eV, so the energy at a charge of −3 and −4 is less sure. At a charge of 0 it has in effect become Te on Hf's site beside a vacancy of Te. No barrier to that change was calculated, so a plain vacancy may persist, with other levels. Only the nearest neighbours are listed, so longer bonds may be left out."], "on_the_method": {"known_error": "This sort of defect wasn't checked systematically, but donors' levels deeper than 0.1 eV were 0.4 eV from measured ones on average, and anion vacancies' 0.6 eV; formation energies were 0.5 eV off for Schottky and Frenkel pairs, nearly all in halides, and a like calculation of neutral oxygen vacancies was 0.8 eV off."}}, "run_times": {"this_property": ["Our DFT code, r²SCAN single point, 2 runs (12 atoms): 18 s (32 k-points) and 43 s (120 k-points) on 4 vCPUs (Intel Xeon).", "Our DFT code, r²SCAN single point with band energies, 2 runs (12 atoms, 72 k-points): 15 s (bands at 120 k-points) and 21 s (bands at 37 k-points) on 16 vCPUs.", "Our DFT code, r²SCAN single point with band energies (12 atoms, 70 k-points, bands at 4 k-points): 27 s on 4 vCPUs (Intel Xeon).", "Our DFT code, HSE06 single point with band energies, 2 runs (12 atoms, 48 k-points): 6.0 min (bands at 3 k-points) and 6.5 min (bands at 5 k-points) on 16 vCPUs (Intel Xeon).", "Our DFT code, HSE06 single point (12 atoms, 48 k-points): 2.9 min on 16 vCPUs (Intel Xeon).", "Our DFT code, r²SCAN DFPT permittivity and Born charges with their ground state (12 atoms, 30 k-points): 5.8 min on 16 vCPUs (Intel Xeon).", "Our DFT code, r²SCAN DFPT Γ-point phonons with their ground state (12 atoms, 30 k-points): 23 min on 16 vCPUs (Intel Xeon).", "pydefect, finite-size charge corrections, 52 runs: 2 to 4 s each on 4 vCPUs, summing to 2.7 min.", "Its runs, timed or not, include those on the perfect crystal, and any on an element, but not those behind its hull of competing phases."]}}